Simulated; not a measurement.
{"formula": "La2O3", "space_group": "P-3m1", "property": "a dopant's or impurity's charge states, levels and formation energy", "of": {"defect": "interstitial Al"}, "series": ["Guests between the atoms in La2O3 (P-3m1)", "Al between the atoms in different crystals"], "results": {"r²SCAN": {"method": {"name": "r²SCAN supercell at one k-point, searched from several starting structures in PBEsol, with more supplied afterwards, corrected for its size, and set against HSE06's band edges, with the energies of the states that are stable or nearly so from a larger supercell of 120 atoms", "program": "VASP 6.6.1 for the supercells and the alignment of the band edges, and our DFT code for the host's permittivities, gap in HSE06 and competing phases, with our own scripts for the search, the relaxations and the size correction", "known_error": "As it's run here, against 10 measured levels of interstitials (all in Si or Ge), this method was 0.08 eV off on average, or 7% of the gap (18% at worst), where guessing mid-gap is 27% off. Any that it didn't find in the gap (2) count as at its edge. That passed our mark. The tests of the method as it's run here weren't blind: the calculation, and our rules for which values count, were refined after results on those cases had been seen, though nothing was fitted to them. Formation energies were checked only for 8 interstitial 3d metals in Si, and were 0.43 eV (16%) from measured ones on average, and mostly too low.", "formation_energies": "They are VASP's, all lowered by 0.03 eV, which is our DFT code's difference from it on single points at a charge of +3, each with its own elements. That is because VASP's PAW files here are lighter."}, "values": {"host_band_gap_in_HSE06_eV": 5.28, "stable_charges": [3, 1, 0, -3], "further_charges_may_be_stable": true, "transition_levels": [{"charges": "+3/+1", "above_valence_band_eV": 4.2, "below_conduction_band_eV": 1.08}, {"charges": "+1/0", "above_valence_band_eV": 4.69, "below_conduction_band_eV": 0.59}, {"charges": "0/-3", "above_valence_band_eV": 4.77, "below_conduction_band_eV": 0.51}], "formation_energy_with_fermi_level_at_valence_band_top_eV": {"+3": -8.13, "+2": -3.62, "+1": 0.27, "0": 4.96, "-1": 9.78, "-2": 14.58, "-3": 19.27}, "formation_energy_with_fermi_level_in_mid_gap_eV": -0.2, "growth_for_these_energies": {"favours_the_defect": "most", "chemical_potentials_from_elements_at_0_K_eV": {"Al": -0.43}, "in_equilibrium_with": ["solid LaAl₂ from the Materials Project", "solid LaAlO₃ from the Materials Project"]}, "unpaired_electrons": {"+3": 0, "+1": 0, "0": 1, "-3": 0}, "capture_of_a_carrier": {"charge_before": 1, "captures": "hole", "zero_phonon_line_eV": 3.89, "relaxation_energy_eV": 1.2, "mean_phonon_energy_meV": 57, "huang_rhys_factor": null, "classical_barrier_to_nonradiative_capture_eV": 1.52, "emission_peak_if_radiative_eV": 2.7, "emission_width_at_300_K_eV": 0.69}}, "bader_charges": {"method": "Bader's partition of r²SCAN's density in our DFT code, on VASP's structures and spins, in units of e. They are usually much smaller than formal charges.", "doubt": "For this defect, or for many in silicon, our DFT code warned of the partition, or left some electrons in basins without a nucleus. So all these charges may be far off.", "by_the_cell's_charge": {"+3": {"guest": 2.54, "nearest_neighbours": [{"element": "O", "count": 4, "mean_charge": -1.54, "in_the_perfect_crystal": -1.37}]}, "+1": {"guest": 1.45, "nearest_neighbours": [{"element": "O", "count": 3, "mean_charge": -1.53, "in_the_perfect_crystal": -1.37}]}, "0": {"guest": 1.43, "nearest_neighbours": [{"element": "O", "count": 3, "mean_charge": -1.54, "in_the_perfect_crystal": -1.37}]}, "−3": {"guest": -0.59, "nearest_neighbours": [{"element": "O", "count": 1, "mean_charge": -1.54, "in_the_perfect_crystal": -1.44}]}}}, "second_code": {"method": "Our DFT code repeated the stable states in r²SCAN as single points on VASP's structures and spins, with its own PAW files and its own energies of the elements. It then searched each for a lower electronic state, with the spin free and the atoms held. The structures, the band edges, any change in a larger supercell and any hydrogen-like estimate are taken from the first calculation, so those aren't checked.", "levels_above_valence_band": {"(+3/+1)": {"VASP_eV": 4.2, "dft_eV": 4.22, "difference_as_percent_of_the_gap": 0.3}, "(+1/0)": {"VASP_eV": 4.69, "dft_eV": 4.69, "difference_as_percent_of_the_gap": -0.1}, "(0/−3)": {"VASP_eV": 4.77, "dft_eV": 4.76, "difference_as_percent_of_the_gap": -0.2}}, "formation_energy_from_the_elements_in_mid_gap": {"VASP_eV": -0.6, "dft_eV": -0.64, "difference_as_percent": -5.1}, "search_by_charge": {"+3": "It found no state more than 0.05 eV lower.", "+1": "It found no state more than 0.05 eV lower.", "0": "It found no state more than 0.05 eV lower.", "−3": "It found no state more than 0.05 eV lower."}}}, "HSE06": {"method": {"name": "HSE06 supercell at one k-point, with the atoms relaxed from where r²SCAN left them after a search in PBEsol, and from the structures that were supplied afterwards, and corrected for its size, with r²SCAN's changes of energy in a larger supercell of 120 atoms", "program": "Our DFT code, after the semilocal runs in VASP 6.6.1, with our own scripts for the search, the relaxations and the size correction", "known_error": "As it's run here, against 9 measured levels of interstitials (all in Si or Ge), this method was 0.13 eV off on average, or 12% of the gap (28% at worst), where guessing mid-gap is 26% off. Any that it didn't find in the gap (2) count as at its edge. That missed our pass mark, since it lacked over a fifth of the levels. It gave no value for 1 more. The tests of the method as it's run here weren't blind: the calculation, and our rules for which values count, were refined after results on those cases had been seen, though nothing was fitted to them."}, "values": {"host_band_gap_eV": 5.23, "stable_charges": null, "transition_levels": [{"charges": "+3/+1", "above_valence_band_eV": null, "below_conduction_band_eV": null}, {"charges": "+1/-3", "above_valence_band_eV": null, "below_conduction_band_eV": null}]}}, "DD-RSH-CAM": {"method": {"name": "DD-RSH-CAM supercell at one k-point, with the atoms relaxed from where r²SCAN left them after a search in PBEsol, and from the structures that were supplied afterwards, and corrected for its size, with r²SCAN's changes of energy in a larger supercell of 120 atoms", "program": "Our DFT code, after the semilocal runs in VASP 6.6.1, with our own scripts for the search, the relaxations and the size correction", "known_error": "As it's run here, against 9 measured levels of interstitials (all in Si or Ge), this method was 0.23 eV off on average, or 20% of the gap (54% at worst), and mostly too high, where guessing mid-gap is 26% off. Any that it didn't find in the gap (2) count as at its edge. That missed our pass mark, since it lacked over a fifth of the levels. It gave no value for 1 more. The tests of the method as it's run here weren't blind: the calculation, and our rules for which values count, were refined after results on those cases had been seen, though nothing was fitted to them."}, "values": {"host_band_gap_eV": 6.23, "stable_charges": null, "transition_levels": [{"charges": "+3/+1", "above_valence_band_eV": null, "below_conduction_band_eV": null}, {"charges": "+1/-3", "above_valence_band_eV": null, "below_conduction_band_eV": null}]}}}, "agreement": "This defect has settled charges or levels only in r²SCAN, so no other functional confirms them.", "formation_energy_from_the_elements_in_mid_gap": {"about": "The guest comes from its element at 0 K, and any atom that it replaces returns to its own, so no compound limits their chemical potentials. The Fermi level is in the middle of HSE06's gap, and each method has its own lowest charge there. The elements have r²SCAN's structures and magnetic orders in each method, but for weak moments and moves worth under 0.05 eV, and any change that r²SCAN found in a larger supercell is added in each. Unless it's noted otherwise, the r²SCAN and rev-vdW-DF2 values are VASP's, shifted by our DFT code's difference from it on single points in r²SCAN. The HSE06 value comes from the same code and supercells as its levels, with no dispersion forces. The rev-vdW-DF2 value comes from single points in VASP on r²SCAN's structures and spins, at each charge within 0.5 eV of the lowest in r²SCAN. HSE06's and rev-vdW-DF2's formation energies haven't been checked against measurements.", "r²SCAN": {"program": "VASP, shifted towards our DFT code", "charge": 3, "energy_eV": -0.64}, "HSE06": {"program": "our DFT code", "charge": 3, "energy_eV": -0.66, "by_charge_with_fermi_level_at_valence_band_top_eV": {"+3": -8.52}}, "rev-vdW-DF2": {"program": "VASP, shifted towards our DFT code", "charge": 3, "energy_eV": -0.01}, "agreement": {"on_the_sign": "too near zero to tell", "spread_eV": 0.65, "spread_as_percent_of_the_mean_size": 149}}, "explaining_quantities": {"about": "These are for the first supercell, and the charges that came out stable, except those whose energy is only an estimate. Each functional relaxes from the last one's structure, and stops once it's predicted to gain under 8 meV more (16 in r²SCAN, after its first step), so distances may be a few hundredths of an Å off its own minimum, or still the last one's. One k-point can split bonds that should be equal, by as much as 6% for a soft centre in a narrow gap, and so a splitting of that size doesn't show a real distortion. A guest's move off its site may be false too. Orbitals are Kohn–Sham ones at the supercell's one k-point, which misses the band edges, and count from that functional's own valence-band top with no correction for the cell's charge, so they aren't transition levels. The nearest atoms needn't all be bonded.", "host_band_edges_on_r²SCAN's_structure_with_the_mean_potentials_aligned": {"r²SCAN": {"valence_band_top_eV": 0.0, "conduction_band_bottom_eV": 4.24}, "HSE06": {"valence_band_top_eV": -0.69, "conduction_band_bottom_eV": 4.59}}, "host_static_permittivity_in_r²SCAN_principal_values": [26.0, 26.0, 26.7], "r²SCAN": {"moments_and_shares": "within VASP's atomic spheres", "by_charge": {"+3": {"nearest_atoms_Å": {"O": [1.72, 1.78, 1.78, 1.78]}, "largest_move_of_a_host_atom_Å": 1.08, "the_cell's_moment_μB": 0, "highest_filled_orbital": {"eV": -0.02, "percent_on_the_guest": 0}, "lowest_empty_orbital": {"eV": 4.22, "percent_on_the_guest": 0}}, "+1": {"nearest_atoms_Å": {"O": [1.82, 1.83, 1.83], "La": [2.86]}, "largest_move_of_a_host_atom_Å": 0.82, "the_cell's_moment_μB": 0, "highest_filled_orbital": {"eV": 2.6, "percent_on_the_guest": 22}, "lowest_empty_orbital": {"eV": 4.3, "percent_on_the_guest": 0}}, "0": {"nearest_atoms_Å": {"O": [1.82, 1.83, 1.83], "La": [2.88]}, "largest_move_of_a_host_atom_Å": 0.84, "the_cell's_moment_μB": 1, "moment_on_the_guest_μB": 0.0, "highest_filled_orbital": {"eV": 3.41, "percent_on_the_guest": 2}, "lowest_empty_orbital": {"eV": 4.18, "percent_on_the_guest": 0}}, "-3": {"nearest_atoms_Å": {"O": [1.9], "La": [2.8, 2.82, 2.82]}, "largest_move_of_a_host_atom_Å": 2.03, "the_cell's_moment_μB": 0, "highest_filled_orbital": {"eV": 3.45, "percent_on_the_guest": 19}, "lowest_empty_orbital": {"eV": 4.25, "percent_on_the_guest": 1}}}}, "HSE06": {"moments_and_shares": "Hirshfeld's and Voronoi's, in our DFT code", "by_charge": {"+3": {"is_settled": false, "nearest_atoms_Å": {"O": [1.72, 1.78, 1.78, 1.78]}, "largest_move_of_a_host_atom_Å": 1.08, "the_cell's_moment_μB": 0, "highest_filled_orbital": {"eV": -0.03, "percent_on_the_guest": 0}, "lowest_empty_orbital": {"eV": 5.28, "percent_on_the_guest": 0}}, "+1": {"is_settled": false, "nearest_atoms_Å": {"O": [1.82, 1.83, 1.83], "La": [2.86]}, "largest_move_of_a_host_atom_Å": 0.83, "the_cell's_moment_μB": 0, "highest_filled_orbital": {"eV": 2.97, "percent_on_the_guest": 38}, "lowest_empty_orbital": {"eV": 5.34, "percent_on_the_guest": 2}}, "-3": {"is_settled": false, "nearest_atoms_Å": {"O": [1.91], "La": [2.8, 2.82, 2.82]}, "largest_move_of_a_host_atom_Å": 2.04, "the_cell's_moment_μB": 0, "highest_filled_orbital": {"eV": 3.94, "percent_on_the_guest": 37}, "lowest_empty_orbital": {"eV": 5.24, "percent_on_the_guest": 5}}}}, "DD-RSH-CAM": {"moments_and_shares": "Hirshfeld's and Voronoi's, in our DFT code", "by_charge": {"+3": {"is_settled": false, "nearest_atoms_Å": {"O": [1.71, 1.76, 1.76, 1.76]}, "largest_move_of_a_host_atom_Å": 1.05, "the_cell's_moment_μB": 0, "highest_filled_orbital": {"eV": -0.04, "percent_on_the_guest": 0}, "lowest_empty_orbital": {"eV": 6.32, "percent_on_the_guest": 0}}, "+1": {"is_settled": false, "nearest_atoms_Å": {"O": [1.8, 1.81, 1.81], "La": [2.85]}, "largest_move_of_a_host_atom_Å": 0.84, "the_cell's_moment_μB": 0, "highest_filled_orbital": {"eV": 3.34, "percent_on_the_guest": 40}, "lowest_empty_orbital": {"eV": 6.37, "percent_on_the_guest": 2}}, "-3": {"is_settled": false, "nearest_atoms_Å": {"O": [1.89], "La": [2.79, 2.81, 2.82]}, "largest_move_of_a_host_atom_Å": 2.03, "the_cell's_moment_μB": 0, "highest_filled_orbital": {"eV": 4.26, "percent_on_the_guest": 37}, "lowest_empty_orbital": {"eV": 6.25, "percent_on_the_guest": 6}}}}}, "structure": {"host": {"relaxed_in": "r²SCAN", "relaxed_by": "our DFT code", "cell": {"a": 3.935, "c": 6.127}, "sites": [["La", "2d", "1/3", "2/3", 0.2462], ["O", "1a", 0, 0, 0], ["O", "2d", "1/3", "2/3", 0.6461]], "starting_structure": "a calculated one from the Materials Project"}, "defect_in_r²SCAN": {"supercell_vectors_Å": [[7.871, 0.0, -6.127], [-3.935, 6.816, -6.127], [3.935, 6.816, 6.127]], "the_16_nearest_atoms_from_the_guest_by_charge_Å": {"+3": [["O", 0.0, 0.0, -1.72], ["O", 1.42, 0.84, 0.66], ["O", 0.02, -1.65, 0.65], ["O", -1.44, 0.81, 0.65], ["La", 0.0, 0.0, 2.64], ["La", -0.08, -2.44, -1.91], ["La", -2.07, 1.28, -1.91], ["La", 2.15, 1.15, -1.91], ["O", -2.01, -1.16, 3.13], ["O", 0.0, 2.32, 3.13], ["O", 2.01, -1.16, 3.13], ["O", 3.85, 0.1, -0.8], ["O", -2.01, 3.29, -0.8], ["O", -1.84, -3.38, -0.8], ["O", 1.84, -3.44, -1.01], ["O", -3.9, 0.13, -1.01]], "+1": [["O", 1.17, 1.07, -0.9], ["O", 1.1, -0.63, 1.32], ["O", -0.34, -1.6, -0.82], ["La", 1.47, -0.91, -2.27], ["La", 1.26, 1.71, 1.96], ["La", -0.86, -1.99, 1.92], ["O", -2.76, -0.93, 0.89], ["La", -0.79, 2.63, -1.44], ["O", -0.68, 2.85, 1.12], ["La", -2.65, -0.71, -1.52], ["O", -0.91, 0.43, -3.14], ["La", -2.63, 1.42, 1.52], ["O", -2.84, 1.56, -0.9], ["O", -0.97, 0.43, 3.26], ["O", 3.05, -1.87, -0.9], ["La", 3.06, -1.89, 1.56]], "0": [["O", -1.18, -1.07, 0.88], ["O", -1.05, 0.64, -1.35], ["O", 0.32, 1.62, 0.8], ["La", -1.24, -1.73, -1.94], ["La", 0.99, 2.04, -1.78], ["La", -1.43, 0.89, 2.35], ["O", 0.66, -2.86, -1.04], ["La", 0.8, -2.61, 1.49], ["O", 2.87, 0.76, -0.96], ["La", 2.66, 0.79, 1.47], ["O", 0.85, -0.39, 3.16], ["La", 2.64, -1.49, -1.49], ["O", 2.85, -1.55, 0.98], ["O", 1.03, -0.49, -3.23], ["O", -3.02, 1.85, 0.97], ["La", -3.03, 1.88, -1.49]], "-3": [["O", 1.52, -1.01, -0.53], ["La", -0.21, -2.38, -1.47], ["La", 1.86, -1.03, 1.86], ["La", 1.99, 1.14, -1.65], ["La", -2.1, 1.22, -1.49], ["La", -0.1, 2.4, 1.77], ["La", -2.22, -1.13, 1.93], ["O", -2.16, -1.18, -2.2], ["O", -0.11, -2.2, 2.47], ["O", -2.05, 1.18, 2.35], ["O", 1.86, 1.26, 2.47], ["O", -0.06, 2.49, -2.23], ["O", -2.06, 3.39, 0.13], ["O", -1.72, -3.6, 0.02], ["O", 4.03, 0.29, 0.16], ["O", 1.97, 3.63, 0.1]]}}}, "notes": {"on all the methods": ["Charges from +3 to −3 were calculated, in a supercell of 60 atoms whose images lie 10.0 Å apart. There, at one mean-value k-point, away from Γ, VASP relaxed 84 defect structures with PBEsol, and then, with r²SCAN, the best at each charge that the defect held. A relaxation stops, often at its first step in the second functional, once it is predicted to gain under 4 meV more in the first or 8 meV in the second (16 after its first step), and that gain is counted. One that runs out of steps may have up to 50 meV left. The size correction (after Kumagai and Oba) uses a static permittivity of 26 to 27 by axis. Of the structures in PBEsol, 60 began from random places, at charges of +3, +2, +1, 0 and −1. Where PBEsol left other forms near the best there, the lowest few were relaxed in r²SCAN too. Last, four in PBEsol began from the best structure of a nearby charge. That stage, with its finds carried to nearby charges, lowered the first supercell's own state by 0.55 eV at +3, 0.12 eV at +2, 0.09 eV at 0 and 0.19 eV at −1. After all that, three more structures were supplied, since other runs of ours suggested a lower state or a further stable charge. At +3 there was one that we had reached by relaxations, at this charge or others, from a structure that a separate search of ours by DFT had found for the same defect in another supercell. At −2 and −3 there were two that we had reached by relaxations, at this charge or others, from a structure that our searches by DFT had found for another guest in this crystal. Each was relaxed in r²SCAN in the first supercell and, if it was sound there, in the larger one, which decides. That lowered r²SCAN's own state by 0.21 eV at +3. At −2 and −3 it gave the only state that the defect holds by itself in r²SCAN. This study's search in PBEsol hadn't reached −2 and −3. Each form that we had reached so was also tried in PBEsol at any nearby charge where it seemed promising, and only the best were supplied.", "But for what was supplied, only its likeliest places and some random ones were calculated, so a lower one may have been missed.", "A guest that takes a host atom's site, and leaves that atom between the others, can count as this defect too, but the search often misses such forms. The values aren't compared with those of the two as separate defects, which may cost less.", "At a charge of −3 it has in effect taken one O's site in the first supercell, so the atom without a site is the host's.", "Only the nearest neighbours are listed, so longer bonds may be left out.", "Every value leaves out spin–orbit coupling, which in r²SCAN hardly changes the host's gap.", "The host was relaxed with its symmetry kept. On a coarser k-mesh that both codes took, VASP's gap with the supercell's PAW files differs from our DFT code's in HSE06 by +0.012 eV (+0.2%), and in DD-RSH-CAM by +0.013 eV (+0.2%).", "DD-RSH-CAM's share of exact exchange comes from the electronic permittivity in r²SCAN, and wasn't made self-consistent. Fitted to the screening in the random-phase approximation on r²SCAN's bands, its inverse range is 1.44 Å⁻¹.", "The search can still miss a lower structure. In 91 settled defects of a random sample, twelve further random starting structures at each charge that they held lowered the least energy at some Fermi level by over 0.1 eV in 11, in r²SCAN's first supercell. The median of those falls was 0.4 eV (17% of the gap), and the largest 1.9 eV. Counting unstable charges too, 27 of 424 states fell by over 0.1 eV. This record's values include no such further random structures.", "At a charge of +2, 0 and −1, the stage with random starts replaced the search's earlier state, for a gain of under 0.5 eV. That earlier state didn't go on to any larger supercell or hybrid, where it could be the lower. ", "To scale any error here, 0.1 eV is 1.9% of this crystal's gap in HSE06. The tests and other runs of ours that the methods' notes cite mostly used earlier builds of the programs."], "on r²SCAN": ["Aligned by the mean electrostatic potential, HSE06's valence-band top lies 0.69 eV below r²SCAN's, and its conduction-band bottom 0.35 eV above r²SCAN's, whose gap is 4.24 eV with the supercell's settings. Unless it is said below, a deep level stays put while those edges move, so its depth changes by that edge's shift.", "With r²SCAN, VASP also relaxed the states that are stable or nearly so in a larger supercell, of 120 atoms whose images lie 13.6 Å apart, and corrected them likewise. That changed their energies by +0.26 eV at +3, 0.00 eV at +1, +0.08 eV at 0, +0.20 eV at −1, +0.20 eV at −2 and +0.15 eV at −3. The results include those changes, while the structures and the relaxation that follows a capture are the first cell's. Any other charge takes the change of the nearest one that was repeated. Counting from the valence-band top, the first cell alone gave (+3/+1) at 4.33 eV; (+1/0) at 4.61 eV; (0/−1) at 4.70 eV; (−1/−3) at 4.77 eV. A still larger cell might move (+3/+1) and the formation energy by up to as much again, either way.", "The level (+3/+1) takes more than one electron at once (negative U), and there the charge +2 lies 0.31 eV higher. The level (0/−3) takes more than one electron at once, but there the charge −1 lies 0.05 eV higher and −2 lies 0.08 eV higher, so near that a negative U isn't shown.", "At a charge of +3, it has 4 O at 1.72 to 1.78 Å, and one La atom has moved 1.1 Å away from it. At a charge of +1, it has 3 O at 1.83 Å, and one La atom has moved 0.8 Å away from it. At a charge of 0, with one unpaired electron and 66% of the atoms' spin on six La, it has 3 O at 1.83 Å, and one La atom has moved 0.8 Å away from it. At a charge of −3, it has 1 O at 1.90 Å, and one O atom has moved 2.0 Å away from it.", "From its element at 0 K, whatever else that would form, it costs 0.43 eV less.", "At a charge of +1 the defect can capture a hole from the valence-band top, which frees 3.89 eV. The atoms then move, by 10.6 amu^½ Å in mass-weighted distance, and give 1.20 eV to phonons, so the emission peaks at 2.70 eV. Of that relaxation, 0.42 eV is the correction for the cell's size, mostly for the ions' polarisation beyond it. The motion and its forces are only those within the cell. By the forces that set off that motion, the phonons' mean energy is 57 meV. That makes the band 0.61 eV wide at half its height in the cold, and 0.69 eV at 300 K. The two states' parabolas cross 1.5 eV up, which is the classical barrier to capture without light. Any error in HSE06's gap passes into these energies. This capture is at the level (+2/+1), 3.89 eV above the valence-band top and 1.39 eV below the conduction-band bottom. That isn't among the levels above, since the state at a charge of +2 misses being stable by 0.31 eV where it comes nearest. In that state, with one unpaired electron and 62% of the atoms' spin on five La, it has 4 O at 1.75 to 1.80 Å, and 2 O atoms have moved 0.8 to 0.9 Å towards it. Stiff modes rule the phonons' mean energy, and far softer ones the atoms' motion, so that Huang–Rhys factor can't be trusted. The hole is taken from its band's edge, though by this method it first traps itself in this crystal, by 0.55 eV, which would lower the zero-phonon line by as much. In our tests of an earlier version of this method in GaN, emission peaks were 0.15 to 0.9 eV too low, or 4 to 26% of its gap.", "Much of the conduction-band bottom lies on La, whose 4f levels r²SCAN misplaces, so the defect's levels are less sure than usual. The study stops at a charge of −3, though the defect may have room for more electrons. So a level may be missing, and the formation energy too high where the Fermi level is high.", "O₂ is taken as no richer than at 1000 K and 1 bar, and all else is at 0 K. With the Fermi level less than 2.71 eV above the valence-band top its energy is below zero, so it would form until it had pushed the Fermi level back.", "HSE06 often makes so wide a gap too narrow, by a few tenths of an eV or, in the widest, by over 2 eV, so levels may lie further from one edge or both than is given, and one just inside the true gap may be missed. The edges' error also passes into the formation energies of charged states, and of those with a shallow or localised carrier.", "The chemical potentials rest on energies at 0 K in r²SCAN, by our DFT code, of the elements, the host and any competing phases, each relaxed within its symmetry and searched for lower magnetic states in small cells. Those phases were picked from lists of known and predicted crystals by earlier calculations and learned potentials' estimates, so one may have been missed. Unmeasured cells that seem to be only the host with a little of the guest weren't counted."], "on HSE06": ["Our DFT code then relaxed the perfect cell and eight of the defect's structures in HSE06, on the same lattice. The perfect cell's atoms moved by up to 0.01 Å, which gained 0.02 eV, and the defect's structures were given the same moves beforehand. The valence-band top and the gap of 5.23 eV are HSE06's by our DFT code for the crystal's own cell, whose atoms were relaxed likewise, but on a k-mesh and with its symmetry kept. That narrowed the gap by 0.05 eV.", "At each structure's end our DFT code searched for a lower electronic state, with the net spin free. The atoms were held in that search, so it can miss a state that is lower only once they have moved. For the states that count it found none more than 0.03 eV lower.", "Last, this hybrid relaxed the defect straight from each supplied structure. At +3, −2 and −3 that gave the state that counts, whose gain on relaxing is from there.", "With r²SCAN, VASP also relaxed the states that are stable or nearly so in a larger supercell, of 120 atoms whose images lie 13.6 Å apart, and corrected them likewise. That changed their energies by +0.26 eV at +3, 0.00 eV at +1, +0.08 eV at 0, +0.20 eV at −1, +0.20 eV at −2 and +0.15 eV at −3. HSE06 wasn't run in that cell, and its energies at those charges are given the same changes. A still larger cell might move a level by up to as much again, either way. Any other charge takes the change of the nearest one that was repeated.", "As the Fermi level rises through the gap, the defect's charge seems to go from +3 to +1, then −3. (+3/+1) isn't settled: at a charge of +2, its electron might trap itself in so polar a crystal, and no distortion that would trap it was calculated. Whatever that state's energy, the charges +3 and +1 cross 4.19 eV above the valence-band top and 1.04 eV below the conduction-band bottom. The charge of +1 may not be stable at all, since the state at a charge of +2 may lie lower. (+1/−3) isn't settled, and came out 4.70 eV above the valence-band top and 0.53 eV below the conduction-band bottom. It takes more than one electron at once (negative U), and there the charge 0 lies 0.04 eV higher, −1 lies 0.18 eV higher and −2 lies 0.04 eV higher.", "Counting from the valence-band top, the study from r²SCAN's energies, in HSE06's gap of 5.28 eV on r²SCAN's structure, has (+3/+1) at 4.20 eV; (+1/0) at 4.69 eV; (0/−3) at 4.77 eV.", "At a charge of +3, it has 4 O at 1.72 to 1.78 Å, and one La atom has moved 1.1 Å away from it. At a charge of +1, it has 3 O at 1.83 Å, and one La atom has moved 0.8 Å away from it. At a charge of −3, it has 1 O at 1.91 Å, and one O atom has moved 2.0 Å away from it.", "The defect's own relaxation in HSE06 gained 0.03 eV at +3, 0.01 eV at +1, 0.01 eV at 0, 0.02 eV at −1, 0.02 eV at −2 and 0.03 eV at −3.", "The following capture's numbers are only for information, and aren't settled, since one of its two states isn't counted as stable. At a charge of −3 the defect can capture a hole from the valence-band top, which frees 4.66 eV. The atoms then move, by 2.0 amu^½ Å in mass-weighted distance, and give 0.61 eV to phonons, so the emission peaks at 4.05 eV. Of that relaxation, 0.35 eV is the correction for the cell's size, mostly for the ions' polarisation beyond it. The motion and its forces are only those within the cell. By the forces that set off that motion, the phonons' mean energy is 53 meV, and so the Huang–Rhys factor is 11. That makes the band 0.43 eV wide at half its height in the cold, and 0.48 eV at 300 K. The two states' parabolas cross 6.7 eV up, which is the classical barrier to capture without light. Any error in HSE06's gap passes into these energies. This capture is at the level (−2/−3), 4.66 eV above the valence-band top and 0.57 eV below the conduction-band bottom. That isn't among the levels above, since the state at a charge of −2 misses being stable by 0.04 eV where it comes nearest. In that state, with one unpaired electron and 45% of the atoms' spin on one Al and one La, it has 1 O at 1.87 Å, and 2 O atoms have moved 1.5 to 1.9 Å away from it.", "Much of the conduction-band bottom lies on La, whose 4f levels r²SCAN misplaces, so the defect's levels are less sure than usual. The study stops at a charge of −3, though the defect may have room for more electrons. So a level may be missing where the Fermi level is high.", "These further numbers aren't settled. A state at a charge of +2 isn't counted, since a carrier is held only weakly or loosely, and a distortion that wasn't calculated might trap it. If it is counted, then by HSE06's own states, at +3, +2, +1, 0, −1, −2 and −3, the metastable (+3/+2) lies 0.71 eV below the conduction-band bottom, and the uncounted state at a charge of +2 misses being stable by 0.34 eV.", "HSE06 often makes so wide a gap too narrow, by a few tenths of an eV or, in the widest, by over 2 eV, so levels may lie further from one edge or both than is given, and one just inside the true gap may be missed."], "on DD-RSH-CAM": ["Our DFT code then relaxed the perfect cell and eight of the defect's structures in DD-RSH-CAM, on the same lattice. The perfect cell's atoms moved by up to 0.01 Å, which gained 0.05 eV, and the defect's structures were given the same moves beforehand. The valence-band top and the gap of 6.23 eV are DD-RSH-CAM's by our DFT code for the crystal's own cell, whose atoms were relaxed likewise, but on a k-mesh and with its symmetry kept. That narrowed the gap by 0.07 eV. DD-RSH-CAM's share of exact exchange falls from 100% at short range to 22% at long range, which is the inverse of the crystal's electronic permittivity, and is half way between at 0.3 Å.", "At each structure's end our DFT code searched for a lower electronic state, with the net spin free. The atoms were held in that search, so it can miss a state that is lower only once they have moved. For the states that count it found none more than 0.03 eV lower.", "Last, this hybrid relaxed the defect straight from each supplied structure. At +3, −2 and −3 that gave the state that counts, whose gain on relaxing is from there.", "With r²SCAN, VASP also relaxed the states that are stable or nearly so in a larger supercell, of 120 atoms whose images lie 13.6 Å apart, and corrected them likewise. That changed their energies by +0.26 eV at +3, 0.00 eV at +1, +0.08 eV at 0, +0.20 eV at −1, +0.20 eV at −2 and +0.15 eV at −3. DD-RSH-CAM wasn't run in that cell, and its energies at those charges are given the same changes. A still larger cell might move a level by up to as much again, either way. Any other charge takes the change of the nearest one that was repeated.", "As the Fermi level rises through the gap, the defect's charge seems to go from +3 to +1, then −3. (+3/+1) isn't settled: at a charge of +2, its electron might trap itself in so polar a crystal, and no distortion that would trap it was calculated. Whatever that state's energy, the charges +3 and +1 cross 4.98 eV above the valence-band top and 1.25 eV below the conduction-band bottom. The charge of +1 may not be stable at all, since the state at a charge of +2 may lie lower. (+1/−3) isn't settled, and came out 5.38 eV above the valence-band top and 0.86 eV below the conduction-band bottom. It takes more than one electron at once (negative U), and there the charge 0 lies 0.05 eV higher, −1 lies 0.17 eV higher and −2 lies 0.02 eV higher.", "Counting from the valence-band top, the study from r²SCAN's energies, in HSE06's gap of 5.3 eV, has (+3/+1) at 4.20 eV; (+1/0) at 4.69 eV; (0/−3) at 4.77 eV. That puts (+3/+1) 1.08 eV, (+1/0) 0.59 eV and (0/−3) 0.51 eV below HSE06's conduction-band bottom.", "At a charge of +3, it has 4 O at 1.71 to 1.76 Å, and one La atom has moved 1.1 Å away from it. At a charge of +1, it has 3 O at 1.81 Å, and one La atom has moved 0.8 Å away from it. At a charge of −3, it has 1 O at 1.89 Å, and one O atom has moved 2.0 Å away from it.", "The defect's own relaxation in DD-RSH-CAM gained 0.08 eV at +3, 0.04 eV at +1, 0.04 eV at 0, 0.06 eV at −1, 0.05 eV at −2 and 0.06 eV at −3.", "The following capture's numbers are only for information, and aren't settled, since one of its two states isn't counted as stable. At a charge of −3 the defect can capture a hole from the valence-band top, which frees 5.35 eV. The atoms then move, by 2.2 amu^½ Å in mass-weighted distance, and give 0.67 eV to phonons, so the emission peaks at 4.68 eV. Of that relaxation, 0.36 eV is the correction for the cell's size, mostly for the ions' polarisation beyond it. The motion and its forces are only those within the cell. By the forces that set off that motion, the phonons' mean energy is 54 meV, and so the Huang–Rhys factor is 12. That makes the band 0.45 eV wide at half its height in the cold, and 0.51 eV at 300 K. The two states' parabolas cross 8.1 eV up, which is the classical barrier to capture without light. Any error in DD-RSH-CAM's gap passes into these energies. This capture is at the level (−2/−3), 5.35 eV above the valence-band top and 0.88 eV below the conduction-band bottom. That isn't among the levels above, since the state at a charge of −2 misses being stable by 0.02 eV where it comes nearest. In that state, with one unpaired electron and 32% of the atoms' spin on one Al, it has 1 O at 1.84 Å, and 2 O atoms have moved 1.5 to 1.9 Å away from it.", "Much of the conduction-band bottom lies on La, whose 4f levels r²SCAN misplaces, so the defect's levels are less sure than usual. The study stops at a charge of −3, though the defect may have room for more electrons. So a level may be missing where the Fermi level is high.", "These further numbers aren't settled. A state at a charge of +2 isn't counted, since a carrier is held only weakly or loosely, and a distortion that wasn't calculated might trap it. If it is counted, then by DD-RSH-CAM's own states, at +3, +2, +1, 0, −1, −2 and −3, the metastable (+3/+2) lies 1.01 eV below the conduction-band bottom, and the uncounted state at a charge of +2 misses being stable by 0.24 eV.", "In our tests on oxides of Zn, Cd or main-group metals, DD-RSH-CAM's gap was usually wider than the measured one, in nine of them by 0.7 eV on average. So this gap may be too wide, and levels may lie nearer one edge or both than is given."]}, "run_times": ["HSE06 single point, with a search for lower states, in our DFT code (60 atoms): 398 s on 8 vCPUs (Intel Xeon).", "HSE06 relaxation, with a search for lower states, in our DFT code, 6 runs (60 to 61 atoms): 244 to 1,976 s each on 8 vCPUs (AMD EPYC, Intel Xeon).", "HSE06 band edges of the host in our DFT code (5 atoms): 12 s on 16 vCPUs (AMD EPYC).", "HSE06 relaxation of the host's own cell in our DFT code (5 atoms): 23 s on 8 vCPUs (AMD EPYC).", "HSE06 band edges of the host in our DFT code (5 atoms): 26 s on 8 vCPUs (AMD EPYC).", "DD-RSH-CAM single point, with a search for lower states, in our DFT code (60 atoms): 880 s on 8 vCPUs (Intel Xeon).", "DD-RSH-CAM relaxation, with a search for lower states, in our DFT code, 6 runs (60 to 61 atoms): 547 to 2,848 s each on 8 vCPUs (AMD EPYC, Intel Xeon).", "DD-RSH-CAM band edges of the host in our DFT code (5 atoms): 14 s on 16 vCPUs (AMD EPYC).", "DD-RSH-CAM relaxation of the host's own cell in our DFT code (5 atoms): 40 s on 8 vCPUs (Intel Xeon).", "DD-RSH-CAM band edges of the host in our DFT code (5 atoms): 98 s on 8 vCPUs (Intel Xeon).", "HSE06 relaxation, with a search for lower states, in our DFT code, 3 runs (61 atoms): 18 to 30 s each on one H100.", "HSE06 single point, with a search for lower states, in our DFT code (61 atoms): 21 s on one H100.", "DD-RSH-CAM relaxation, with a search for lower states, in our DFT code, 3 runs (61 atoms): 29 to 39 s each on one H100.", "DD-RSH-CAM single point, with a search for lower states, in our DFT code (61 atoms): 25 s on one H100.", "HSE06 single point of a reference in our DFT code (1 atoms): 11 s on 8 vCPUs (AMD EPYC).", "r²SCAN single point, with a search for lower states, in our DFT code, 5 runs (60 to 61 atoms): 58 to 464 s each on 8 vCPUs (Intel Xeon).", "r²SCAN single point of a reference in our DFT code (1 atoms): 3 s on 8 vCPUs (AMD EPYC)."]}